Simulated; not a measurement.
{"formula": "Ba4AgO", "space_group": "Cmcm", "property": "Bader charges", "method": {"name": "r²SCAN, with Bader's analysis of the density", "program": "our DFT code", "known_error": "In our tests on over 100 crystals, our DFT code's and VASP's mean charges of an element differed by 0.01 e in the median, and by about 0.3 e at most, in perchlorates, where our DFT code's match a calculation with all the electrons."}, "notes": ["A Bader charge is not an oxidation state: in a salt it's usually smaller, and in an alloy it also counts how the atoms share the space.", "Our own script averages the atoms' charges, and gives any maximum of the density on a bond between two like atoms of a non-metal or metalloid to those atoms.", "The remaining notes are on the crystal's structure and ground state.", "r²SCAN can give a metal moments that are too large, or that the real one lacks, and can choose the wrong order."], "caution": "Some of these results are doubtful; see the notes after them.", "structure": {"cell": {"a": 10.648, "b": 9.407, "c": 10.772}, "sites": [["Ba", "8f", 0, 0.216, 0.0517], ["Ba", "8g", 0.1889, 0.5161, 0.25], ["Ag", "4c", 0, 0.8943, 0.25], ["O", "4c", 0, 0.3587, 0.25]], "relaxed_in": "r²SCAN", "starting_structure": "a calculated one from the Alexandria database"}, "values": {"mean_charges_e": null}, "ground_state": {"method": "r²SCAN", "program": "our DFT code", "energy_above_hull_meV_per_atom": 32, "magnetic_order": "ferromagnetic", "kind_of_order_is_decided_in_this_method": false}, "notes_on_the_results": {"notes": ["A run for this analysis departs from the ground state's: a moment differs by 0.32 μB. So one of the two isn't converged, or they are in different states. For that reason its figures, which follow, don't count as the crystal's values.", "Bader charges, in e, as each element's mean: Ba +0.79, Ag −1.68 and O −1.49.", "The atoms' regions have mean volumes, in Å³, of: Ba 48.3, Ag 57.2 and O 19.4.", "The remaining notes are on the crystal's structure and ground state.", "The magnetic order is undecided, since a rougher run with opposed spins, which are slight within the atomic spheres, ended near or below parallel spins and wasn't followed up."]}, "run_times": {"this_property": ["Our DFT code, r²SCAN single point with Bader charges (12 atoms, 192 k-points, spin-polarised): 2.0 min on 16 vCPUs (AMD EPYC)."]}}